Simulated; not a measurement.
{"formula": "TiPt3", "space_group": "Pm-3m", "property": "surface energy and work function", "of": {"face": "(1 1 0)", "termination": "half a plane of TiPt, with 2 Pt at 1.39 Å beneath it as cut"}, "method": {"name": "r²SCAN on a slab", "program": "dft", "known_error": "In our r²SCAN tests, work functions were 0.2 eV too low on average and up to 0.7 (37 faces of 16 crystals), and five elements' mean surface energies within 21% of measurement; compounds' are untested."}, "notes": ["The surface stress is rough: in our test on one face of a metal, it went from 0.8 to 1.9 N/m with the mesh and the thickness.", "The cut leaves half of one plane on each side, and a face that ends in a whole plane can have very different values. The measurements needn't be of this ending.", "The cut breaks 27.6 Pt–Pt (2.77 Å) and 27.6 Ti–Pt (2.77 Å) bonds per nm², for the two new faces together.", "The slab is bare and stoichiometric. A learned potential (PET-OMat) chose its cut and starting positions, from which r²SCAN relaxed it. A reconstruction may have been missed, and no other thickness was tried.", "The values leave out spin–orbit coupling."], "structure": {"cell": {"a": 3.921}, "sites": [["Ti", "1a", 0, 0, 0], ["Pt", "3c", 0, 0.5, 0.5]], "relaxed_in": "r²SCAN", "starting_structure": "a measured one from the Crystallography Open Database", "slab": {"atoms": 48, "thickness_A": 16.6, "surface_cell": {"a": 5.54, "b": 7.84, "gamma": 90.0}}}, "values": {"surface_energy_J_per_m2": 2.28, "work_function_eV": 4.74, "tensile_surface_stress_averaged_over_directions_N_per_m": 3.4, "outer_atoms_move_out_from_slab_middle_A": {"Ti": -0.28, "Pt": -0.12}}, "measured": ["The measured work function is 5.02 eV, for the clean (111) face, by ultraviolet photoelectron spectroscopy, on a single crystal (Moors et al., AVS 56th International Symposium & Exhibition, 2009).", "A measured value depends on the face, and on how clean and flat the surface was."], "ground_state": {"method": "r²SCAN", "program": "dft", "energy_above_hull_meV_per_atom": 0, "magnetic_order": "none"}, "notes_on_the_results": {"notes": ["Another cut of this face gives 2.38 J/m², as the mean of its two sides.", "Another cut of this face gives 2.35 J/m²."]}, "run_times": {"this_property": ["The learned potential PET-OMat, first guess at the structure, which DFT may not use (4 atoms): 13 s on 4 vCPUs (AMD EPYC).", "The learned potential PET-OMat, screening and relaxations of candidate slabs, 3 runs (at most 112 atoms): from 26 s (1 face) to 72 s (8 faces) on 16 vCPUs (AMD EPYC), summing to 2.2 min.", "r²SCAN relaxation in a fixed cell, 6 runs (cell with vacuum): from 46 s (28 atoms, 49 k-points, 4 steps) to 5.2 min (48 atoms, 35 k-points, 4 steps) on 16 vCPUs, summing to 17 min.", "r²SCAN single point, 5 runs (cell with vacuum): from 17 s (28 atoms, 100 k-points) to 2.7 min (48 atoms, 70 k-points) on 16 vCPUs (AMD EPYC), summing to 7.6 min.", "r²SCAN single point, 6 runs: from 20 s (4 atoms, 3,332 k-points) to 2.2 min (16 atoms, 196 k-points, cell with vacuum) on 4 vCPUs (AMD EPYC), summing to 6.9 min.", "Together these used 7.5 vCPU-hours.", "These runs were for 6 cuts of its faces together."]}}